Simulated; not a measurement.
{"formula": "Sn2S3", "space_group": "Pnma", "property": "point defect", "of": {"defect": "S vacancy", "site": ["S", "4c", 0.2844, 0.25, 0.7122]}, "method": {"name": "DD-RSH-CAM supercell at one k-point, with the atoms relaxed from where r²SCAN+rVV10 left them after a search in PBEsol, and corrected for its size, with r²SCAN+rVV10's changes of energy in a larger supercell of 120 atoms", "program": "VASP 6.6.1, with our DFT code for the band gap and the permittivities, and pydefect 0.10.1 for the correction", "known_error": "Seven anion vacancies' levels were 0.2 eV from measured ones on average; those tests had no larger supercell and no relaxation in the hybrid."}, "notes": ["An element's sites are numbered in the order in which the structure lists them."], "caution": "Some of these results are doubtful; see the notes after them.", "structure": {"cell": {"a": 8.974, "b": 3.758, "c": 14.084}, "sites": [["Sn", "4c", 0.0213, 0.25, 0.1682], ["Sn", "4c", 0.163, 0.25, 0.5517], ["S", "4c", 0.0199, 0.25, 0.3935], ["S", "4c", 0.1633, 0.25, 0.996], ["S", "4c", 0.2844, 0.25, 0.7122]], "relaxed_in": "r²SCAN+rVV10", "starting_structure": "a measured one from the Crystallography Open Database"}, "values": {"host_band_gap_eV": 1.47, "stable_charges": null, "transition_levels": [{"charges": "+2/0", "above_valence_band_eV": null, "below_conduction_band_eV": null}]}, "ground_state": {"method": "r²SCAN+rVV10", "program": "our DFT code", "energy_above_hull_meV_per_atom": 0, "magnetic_order": "none"}, "notes_on_the_results": {"notes": ["Charges from +2 to −2 were calculated, in a supercell of 60 atoms whose images lie 9.7 Å apart. There, at one mean-value k-point, away from Γ, VASP relaxed 44 defect structures with PBEsol, and then, with r²SCAN+rVV10, the best at each charge that the defect held. A relaxation stops, often at its first step in the second functional, once it is predicted to gain under 4 meV more in the first or 8 meV in the second, and that gain is counted. One that runs out of steps may have up to 50 meV left. The size correction (after Kumagai and Oba) uses a static permittivity of 16 to 21 by axis. Each of three sites of S had its own search through the charges. The numbers here are for the site S3, on which the defect costs least in r²SCAN+rVV10, to within 0.1 eV, in mid-gap.", "VASP then relaxed the perfect cell and two of the defect's structures in DD-RSH-CAM, on the same lattice but without dispersion forces. The perfect cell's atoms moved by up to 0.04 Å, which gained 0.09 eV, and the defect's structures were given the same moves beforehand. The valence-band top is the perfect cell's highest level, moved by r²SCAN's step from its k-point to the true top. The gap of 1.47 eV is DD-RSH-CAM's by our DFT code on r²SCAN's structure, plus the 0.09 eV by which relaxing widened it at the cell's k-point. These values leave out spin–orbit coupling, which hardly changes the ground state's gap. DD-RSH-CAM's share of exact exchange falls from 100% at short range to 12% at long range, which is the inverse of the crystal's electronic permittivity, and is half way between at 0.4 Å.", "With r²SCAN+rVV10, VASP also relaxed the states that are stable or nearly so in a larger supercell, of 120 atoms whose images lie 14.4 Å apart, and corrected them likewise. That changed their energies by −0.05 eV at +2 and +0.18 eV at 0. DD-RSH-CAM wasn't run in that cell, and its energies at those charges are given the same changes.", "As the Fermi level rises through the gap, the defect's charge seems to go from +2 to 0. (+2/0) isn't settled: at a charge of +1, its electron might trap itself in so polar a crystal, and no distortion that would trap it was calculated. Whatever that state's energy, the charges +2 and 0 cross 0.44 eV above the valence-band top and 1.03 eV below the conduction-band bottom. The charge of 0 may not be stable at all, since the state at a charge of +1 may lie lower.", "Counting from the valence-band top, the study from r²SCAN+rVV10's energies, in HSE06's gap of 1.2 eV, has (+2/0) unsettled at 0.32 eV.", "At a charge of 0, its 3 nearest Sn (at first 2.49 to 2.63 Å away) move by up to 0.3 Å outwards and 0.4 Å inwards, and 4 atoms have between them formed 2 S–Sn bonds of 2.87 to 2.91 Å. At a charge of +2, its 3 nearest Sn (at first 2.49 to 2.63 Å away) move about 0.35 Å outwards, and 4 atoms have between them formed 2 S–Sn bonds of 2.84 to 2.87 Å.", "The defect's own relaxation in DD-RSH-CAM gained 0.01 eV at +2 and 0.01 eV at 0.", "The levels on the other sites are only for information, and are from r²SCAN+rVV10's energies in the first supercell, counted from HSE06's valence-band top. On S2 it costs 0.44 eV more in mid-gap, and has (+2/0) at 0.37 eV; (0/−2) at 0.92 eV. On S1 it costs 0.61 eV more in mid-gap, and has (+2/0) at 0.34 eV; (0/−2) at 0.91 eV. Another site is within 0.1 eV of the cheapest somewhere in the gap, and its acceptor level may differ from the reported site's by over 0.25 eV, so the real crystal may have both sites' levels.", "The study in r²SCAN has these doubts, which the hybrid hasn't tested. A separate search, for the crystal's doping limits, found this defect lower in the first supercell, with a formation energy at the valence-band top of 3.33 eV at a charge of −2, though perhaps on another site. So a stable charge or a level may be missing or wrong here.", "The remaining notes are on the crystal's structure and ground state.", "At its size, the gap in r²SCAN+rVV10 is typically 20 to 40% too narrow, by our tests, and can be under half the real one."]}, "run_times": {"this_property": ["Our DFT code, r²SCAN DFPT permittivity and Born charges with their ground state (20 atoms, 48 k-points, further k-points of its own for the field's response): 86 s on 16 vCPUs (AMD EPYC).", "Our DFT code, RPA@r²SCAN dielectric matrix at one q-point with its ground state (20 atoms, 2 k-points, 1,981 empty bands, 150 eV screening cutoff): 2.2 min on 16 vCPUs (Intel Xeon).", "Our DFT code, DD-RSH-CAM single point (20 atoms, 32 k-points): 1.7 min on 32 vCPUs (AMD EPYC).", "Our DFT code, DD-RSH-CAM's screened stand-in single point with band energies (20 atoms, 32 k-points, bands at 6 k-points): 12 min on 32 vCPUs (Intel Xeon).", "Our DFT code, r²SCAN single point, 2 runs (20 atoms): 13 s (20 k-points) and 23 s (84 k-points) on 4 vCPUs (AMD EPYC).", "Our DFT code, r²SCAN single point with band energies, 3 runs (20 atoms, 48 k-points): from 8 s (bands at 18 k-points) to 13 s (bands at 75 k-points) on 16 vCPUs (AMD EPYC), summing to 31 s.", "Our DFT code, r²SCAN single point with band energies, 2 runs (20 atoms): 23 s (48 k-points, bands at 5 k-points) and 55 s (42 k-points, bands at 4 k-points) on 4 vCPUs (AMD EPYC).", "Our DFT code, HSE06 single point with band energies (20 atoms, 32 k-points, bands at 6 k-points): 1.7 min on 32 vCPUs (AMD EPYC).", "Our DFT code, r²SCAN DFPT Γ-point phonons, permittivity and Born charges with their ground state (20 atoms, 48 k-points, further k-points of its own for the field's response): 94 s on 16 vCPUs (AMD EPYC).", "pydefect, finite-size charge corrections, 46 runs: 2 to 4 s each on 4 vCPUs, summing to 1.7 min.", "Its runs, timed or not, include those on the perfect crystal, and the semilocal search for the defect's structures."]}}